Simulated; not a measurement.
{"formula": "La2YRh4Sn3", "space_group": "P-4m2", "property": "optical response and colour of a metal", "method": {"name": "r²SCAN", "program": "dft", "known_error": "In our tests on 21 metals, its reflectance near 633 nm missed the measured one by 4 percentage points in the median, but by 19 to 28 in copper, TiN and AuAl₂, and in an earlier test by 38 in VN."}, "notes": ["The spectrum is that of independent particles, without local fields or spin–orbit coupling. The free electrons' damping isn't calculated, but taken as 0.1 eV. The transitions between bands are smeared by 0.1 eV, and their lifetimes, which would smooth peaks and dips, are left out.", "A reflectance is a flat surface's at normal incidence, and the colour is that of its mirror reflection in daylight. They and ε are means over polarisations. The film is free-standing and has that mean ε, and the sunlight is AM1.5G. The sphere is far smaller than the wavelength, and a value for a range is a mean over photon energy. The dip is the lowest clear local minimum from 390 to 750 nm, and its place is only rough.", "r²SCAN misplaces the f levels of La, so the transitions from or to them are unreliable.", "The lowest plasmon is taken as the first energy at which ε₁ rises through zero with an ε₂ under 2, or under 5 if that zero is sharp. The strongest peak of energy loss can lie far higher. Over 8 eV ε₁ often grazes zero, so the plasmon can be many eV wide, and another zero could have counted. Its energy hasn't been tested against measurement."], "values": {"unscreened_plasma_energy_of_free_electrons_eV": 3.08, "least_unscreened_plasma_energy_over_polarisations_eV": 2.34, "polarisation_of_plasmon_and_onset": "across c", "lowest_plasmon_eV": 13.26, "interband_onset_eV": null, "reflectance_percent": {"450 nm": 51, "550 nm": 50, "633 nm": 46, "650 nm": 46}, "permittivity_at_633_nm": {"ε1": 5.9, "ε2": 17}, "dip_in_reflectance": {"wavelength_nm": 660, "reflectance_percent": 46}, "interband_ε2": {"0.5 eV": 52, "0.75 eV": 36, "1 eV": 30, "1.25 eV": 21, "1.5 eV": 16, "2 eV": 17, "3 eV": 13, "5 eV": 7.0}, "colour_CIELAB": {"L*": 76, "a*": -1, "b*": -1, "C*": 2}, "sunlight_absorbed_by_an_opaque_piece_percent": 48, "daylight_through_a_10_nm_film_percent": 25, "width_of_hyperbolic_range_eV": 0.0, "absorption_of_a_small_sphere_in_water_um2_per_um3": {"400 to 700 nm": 15, "700 to 1350 nm": 6.6}, "mean_interband_ε2_from_800_to_2500_nm": 30}, "structure": {"cell": {"a": 4.444, "c": 11.369}, "sites": [["La", "2g", 0, 0.5, 0.2656], ["Y", "1a", 0, 0, 0], ["Rh", "1c", 0.5, 0.5, 0.5], ["Rh", "1d", 0, 0, 0.5], ["Rh", "2g", 0, 0.5, 0.8531], ["Sn", "1b", 0.5, 0.5, 0], ["Sn", "2g", 0, 0.5, 0.6235]], "relaxed_in": "r²SCAN", "starting_structure": "a calculated one from the Alexandria database"}, "ground_state": {"method": "r²SCAN", "program": "dft", "energy_above_hull_meV_per_atom": 52, "magnetic_order": "none"}, "notes_on_the_results": {"notes": ["The free electrons' plasma energy is 3.08 eV (3.4 across c and 2.3 along c). The plasmon is given for light polarised across c, where the crystal conducts best. That polarisation's ε₁ first rises through zero at 0.93 eV, but with an ε₂ of 27 that is too damped to count as a plasmon. The lowest zero that is sharp, or has little loss, is the plasmon at 13.26 eV.", "For light polarised across c, the ε₂ of the transitions between bands is already over 1 at 0.3 eV, the lowest energy that is looked at, so no onset is given. A clear window, in which it stays under 1 just above the plasmon, is looked for only where the plasmon lies under 5 eV.", "At 633 nm, depending on the polarisation, it reflects 47% across c and 44% along c, a contrast of 3 points.", "The absorption of a small sphere of it in water has no strong, clear peak between 0.5 and 5 eV, but rises to 66 μm² per μm³ by 5 eV. The sphere's plasmon needs ε₁ near −3.5 and a small ε₂.", "From 3.75 eV to 4.61 eV, ε₁ is negative for one polarisation and positive for another, and that is the widest of several such stretches. But to count as hyperbolic it has to be larger in size than ε₂ in both, and no such range is 0.05 eV wide. Within that stretch it comes nearest at 4.36 eV, where ε is 0.77 + 8.1i across c and −2.7 + 8.7i along c."]}, "run_times": {"this_property": ["r²SCAN single point with independent-particle optics (10 atoms, 256 k-points, 128-point k-mesh for the optics, 187 bands, k·p interpolation between the k-points): 3.1 min on 4 vCPUs (AMD EPYC)."]}}